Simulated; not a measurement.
{"formula": "Sc2CoPd", "space_group": "Fm-3m", "property": "optical response and colour of a metal", "method": {"name": "r²SCAN", "program": "dft", "known_error": "In our tests on 21 metals, its reflectance near 633 nm missed the measured one by 4 percentage points in the median, but by 19 to 28 in copper, TiN and AuAl₂, and in an earlier test by 38 in VN."}, "notes": ["The spectrum is that of independent particles, without local fields or spin–orbit coupling. The free electrons' damping isn't calculated, but taken as 0.1 eV. The transitions between bands are smeared by 0.1 eV, and their lifetimes, which would smooth peaks and dips, are left out.", "A reflectance is a flat surface's at normal incidence, and the colour is that of its mirror reflection in daylight. They and ε are means over polarisations. The film is free-standing and has that mean ε, and the sunlight is AM1.5G. The sphere is far smaller than the wavelength, and a value for a range is a mean over photon energy.", "These are the figures of the magnetic order that is given, and can change much with that order. The plasma energy and colour can be far off if the moments are false. Its magnetic order, with its orbitals, has less symmetry than the structure, and so adds to any difference between polarisations. Domains, or warmth, would average that part out.", "The lowest plasmon is taken as the first energy at which ε₁ rises through zero with an ε₂ under 2, or under 5 if that zero is sharp. The strongest peak of energy loss can lie far higher. Over 8 eV ε₁ often grazes zero, so the plasmon can be many eV wide, and another zero could have counted. Its energy hasn't been tested against measurement.", "The remaining notes are on the crystal's structure and ground state.", "r²SCAN puts the magnetic metals Cr, Fe and Co too low in energy beside many of their compounds, so one that has been made can seem unstable, most of all where that element is among its competing phases.", "r²SCAN can give a metal moments that are too large, or that the real one lacks, and can choose the wrong order."], "structure": {"cell": {"a": 6.471}, "sites": [["Sc", "8c", 0.25, 0.25, 0.25], ["Co", "4a", 0, 0, 0], ["Pd", "4b", 0.5, 0.5, 0.5]], "relaxed_in": "r²SCAN", "starting_structure": "a calculated one from the Alexandria database"}, "values": {"unscreened_plasma_energy_of_free_electrons_eV": 4.3, "lowest_plasmon_eV": 11.75, "interband_onset_eV": null, "reflectance_percent": {"450 nm": 42, "550 nm": 47, "633 nm": 54, "650 nm": 56}, "permittivity_at_633_nm": {"ε1": -4.2, "ε2": 13}, "interband_ε2": {"0.5 eV": 38, "0.75 eV": 20, "1 eV": 28, "1.25 eV": 30, "1.5 eV": 24, "2 eV": 13, "3 eV": 8.1, "5 eV": 9.5}, "plasmonic_quality_−ε1/ε2_at_633_nm": 0.32, "colour_CIELAB": {"L*": 74, "a*": 4, "b*": 6, "C*": 8}, "sunlight_absorbed_by_an_opaque_piece_percent": 44, "daylight_through_a_10_nm_film_percent": 37, "width_of_hyperbolic_range_eV": null, "absorption_of_a_small_sphere_in_water_um2_per_um3": {"400 to 700 nm": 22, "700 to 1350 nm": 5.8}, "mean_interband_ε2_from_800_to_2500_nm": 27}, "ground_state": {"method": "r²SCAN", "program": "dft", "energy_above_hull_meV_per_atom": 50, "magnetic_order": "antiferromagnetic"}, "notes_on_the_results": {"notes": ["The mean ε₁ first rises through zero at 0.94 eV, but with an ε₂ of 27 that is too damped to count as a plasmon. The lowest zero that is sharp, or has little loss, is the plasmon at 11.75 eV.", "Up to 8 eV, the mean ε₂ of the transitions between bands has local peaks of 30 at 1.2 eV, 14 at 4.2 eV and 7.6 at 6.2 eV. It is already over 1 at 0.3 eV, the lowest energy that is looked at, so no onset is given. A clear window, in which it stays under 1 just above the plasmon, is looked for only where the plasmon lies under 5 eV.", "Between 0.5 and 5 eV, a small sphere of it in water absorbs with its most prominent peak at 3.00 eV, where its cross-section for each volume is 31 μm² per μm³ and ε is −0.16 + 7.8i for the polarisation that absorbs most. By 5 eV that cross-section has risen further, to 56. The sphere's plasmon needs ε₁ near −3.5 and a small ε₂.", "From 2.75 eV to 3.01 eV, ε₁ is negative for one polarisation and positive for another, and that is the widest of several such stretches. But to count as hyperbolic it has to be larger in size than ε₂ in both, and no such range is 0.05 eV wide. Within that stretch it comes nearest at 2.88 eV, where ε is −1.3 + 9.7i along b and 2.1 + 8.5i along c.", "The order of its spins splits polarisations that the structure makes alike, so its contrast between polarisations and any hyperbolic range may owe something to that order, and aren't given as values.", "The remaining notes are on the crystal's structure and ground state.", "The crystal lies 50 meV per atom above another structure of this formula, one from Alexandria in space group P4/mmm."]}, "run_times": {"this_property": ["r²SCAN single point with independent-particle optics (8 atoms, 1,728 k-points, 140 bands, k·p interpolation between the k-points, spin-polarised): 2.2 min on 16 vCPUs (Intel Xeon)."]}}